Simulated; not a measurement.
{"formula": "NbFeRhPt", "space_group": "Pmmm", "property": "Bader charges", "method": {"name": "r²SCAN, with Bader's analysis of the density", "program": "our DFT code", "known_error": "In our tests on over 100 crystals, our DFT code's and VASP's mean charges of an element differed by 0.01 e in the median, and by about 0.3 e at most, in perchlorates, where our DFT code's match a calculation with all the electrons."}, "notes": ["A Bader charge is not an oxidation state: in a salt it's usually smaller, and in an alloy it also counts how the atoms share the space.", "Our own script averages the atoms' charges, and gives any maximum of the density on a bond between two like atoms of a non-metal or metalloid to those atoms.", "Electrons between the atoms, as in an electride, count as an atom's unless the density has a maximum there.", "The values leave out spin–orbit coupling.", "The remaining notes are on the crystal's structure and ground state.", "r²SCAN puts the magnetic metals Cr, Fe and Co too low in energy beside many of their compounds, so one that has been made can seem unstable, most of all where that element is among its competing phases.", "r²SCAN can give a metal moments that are too large, or that the real one lacks, and can choose the wrong order."], "structure": {"cell": {"a": 3.825, "b": 3.836, "c": 3.955}, "sites": [["Nb", "1a", 0, 0, 0], ["Fe", "1d", 0.5, 0, 0.5], ["Rh", "1f", 0.5, 0.5, 0], ["Pt", "1g", 0, 0.5, 0.5]], "relaxed_in": "r²SCAN", "starting_structure": "a calculated one from the Alexandria database"}, "values": {"mean_charges_e": {"Nb": 1.4, "Fe": 0.35, "Rh": -0.63, "Pt": -1.13}, "mean_basin_volumes_Å3": {"Nb": 12.3, "Fe": 11.2, "Rh": 16.0, "Pt": 18.6}}, "ground_state": {"method": "r²SCAN", "program": "our DFT code", "energy_above_hull_meV_per_atom": 27, "magnetic_order": "ferrimagnetic"}, "run_times": {"this_property": ["Our DFT code, r²SCAN single point with Bader charges (4 atoms, 3,456 k-points, spin-polarised): 36 s on 16 vCPUs (AMD EPYC)."]}}